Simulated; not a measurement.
{"formula": "Ca5Si3", "space_group": "I4/mcm", "property": "Bader charges", "method": {"name": "r²SCAN, with Bader's analysis of the density", "program": "our DFT code", "known_error": "In our tests on over 100 crystals, our DFT code's and VASP's mean charges of an element differed by 0.01 e in the median, and by about 0.3 e at most, in perchlorates, where our DFT code's match a calculation with all the electrons."}, "notes": ["Sites are numbered by element in the order of the structure's list, and are given only where an element's atoms differ by 0.05 e or more.", "A Bader charge is not an oxidation state: in a salt it's usually smaller, and in an alloy it also counts how the atoms share the space.", "Our own script averages the atoms' charges, and gives any maximum of the density on a bond between two like atoms of a non-metal or metalloid to those atoms.", "Electrons between the atoms, as in an electride, count as an atom's unless the density has a maximum there."], "structure": {"cell": {"a": 7.644, "c": 14.761}, "sites": [["Ca", "4c", 0, 0, 0], ["Ca", "16l", 0.181, 0.681, 0.1391], ["Si", "4a", 0, 0, 0.25], ["Si", "8h", 0.3878, 0.8878, 0]], "relaxed_in": "r²SCAN", "starting_structure": "a measured one from the Crystallography Open Database"}, "values": {"mean_charges_e": {"Ca": 1.32, "Si": -2.2}, "charges_of_unlike_sites_e": {"Si1": -2.67, "Si2": -1.96}, "mean_basin_volumes_Å3": {"Ca": 16.3, "Si": 44.7}}, "ground_state": {"method": "r²SCAN", "program": "our DFT code", "energy_above_hull_meV_per_atom": 0, "magnetic_order": "none"}, "run_times": {"this_property": ["Our DFT code, r²SCAN single point with Bader charges (16 atoms, 200 k-points): 16 s on 4 vCPUs (AMD EPYC)."]}}